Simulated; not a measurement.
{"formula": "Y2RuInC", "space_group": "P4/mmm", "property": "Mössbauer parameters", "of": {"nucleus": "99Ru"}, "method": {"name": "r²SCAN", "program": "dft", "known_error": "In our tests its isomer shifts missed 11 measured ones by 0.06 mm/s on average, of a range of 1.9."}, "notes": ["The parameters are for atoms at rest. Velocities are for the γ ray of 89.4 keV. The coupling is eQVzz, for the excited level's tabulated quadrupole moment Q of +231 mb (Stone, IAEA, INDC(NDS)-0833, 2021).", "The isomer shift is against Ru metal, from the density at the nucleus by a straight line that is fitted to the measured shifts of 11 sites. Four of those are complex ions, which we calculated in salts of our own choice. We haven't compared this nucleus's calculated couplings with measured ones.", "Spin–orbit coupling is left out, which can move the gradients at and beside In. In our tests it moved some heavy elements' by next to nothing, and Bi's in Bi₂Se₃ by over half."], "values": {"sites": {"Ru": {"isomer_shift_mm_per_s": -0.16, "quadrupole_coupling_mm_per_s": -1.62, "Vzz_1e21_V_per_m2": -20.9, "asymmetry": 0, "Vzz_axis": "along c (towards a neighbouring C)"}}}, "structure": {"cell": {"a": 5.018, "c": 3.932}, "sites": [["Y", "2e", 0, 0.5, 0.5], ["Ru", "1a", 0, 0, 0], ["In", "1c", 0.5, 0.5, 0], ["C", "1b", 0, 0, 0.5]], "relaxed_in": "r²SCAN", "starting_structure": "a calculated one from the Alexandria database"}, "ground_state": {"method": "r²SCAN", "program": "dft", "energy_above_hull_meV_per_atom": 0, "magnetic_order": "none"}, "notes_on_the_results": {"notes": ["By Löwdin's projections, Ru's d orbitals hold 7.15 electrons, and dxy + dx²−y² − (dxz + dyz)/2 − dz² is +0.61, with z along the axis of Vzz. These counts move charge from anions to cations, so they compare only between sites with like neighbours, and to about 0.03 electron. A positive imbalance makes Vzz more positive, but uneven p orbitals, which aren't counted, often outweigh it."]}, "run_times": {"this_property": ["r²SCAN single point with electric field gradients, 2 runs (5 atoms): 15 s (1,782 k-points) and 23 s (3,840 k-points) on 4 vCPUs (AMD EPYC).", "r²SCAN single point (5 atoms, 882 k-points): 11 s on 4 vCPUs (AMD EPYC).", "Together these used 3.3 vCPU-minutes."]}}